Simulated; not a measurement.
{"formula": "CaZnSiO4·H2O", "space_group": "Cc", "property": "dielectric response", "method": {"name": "r²SCAN perturbation theory, at 0 K", "program": "dft"}, "notes": ["Harmonic stretches of bonds to H lie several per cent above the real ones.", "Any group that turns in the real crystal, and would add to the static permittivity, is held here in one orientation.", "The indices and the reflectance, at normal incidence, hold well below the gap and above the vibrations, and the polarisability is by Clausius and Mossotti's relation. A single permittivity is a mean over directions, and the single index and the reflectance follow from the mean electronic permittivity. The principal indices are listed lowest first, and the birefringence is their spread.", "Tensors have x along a and y in the plane of a and b, and a Born tensor is that of the atom at its site's listed position, with a row for each direction of the field. An element's sites are numbered in the structure's order.", "The listed frequencies are harmonic, at Γ and transverse, with each degenerate set given once. Stability away from Γ wasn't calculated.", "The static permittivity is for a cell that keeps its shape, so it leaves out any part from a piezoelectric strain.", "The remaining notes are on the crystal's structure and ground state.", "The gap in r²SCAN is typically 20 to 30% too narrow, by our tests."], "structure": {"cell": {"a": 5.111, "b": 15.859, "c": 5.413, "beta": 103.27}, "sites": [["Ca", "4a", 0, 0.0726, 0], ["Zn", "4a", 0.1545, 0.2495, 0.3603], ["H", "4a", 0.2994, 0.0826, 0.5793], ["H", "4a", 0.4717, 0.0125, 0.7533], ["Si", "4a", 0.1647, 0.3619, 0.8788], ["O", "4a", 0.2563, 0.4547, 0.8063], ["O", "4a", 0.2809, 0.3405, 0.1774], ["O", "4a", 0.293, 0.0418, 0.7153], ["O", "4a", 0.2911, 0.2927, 0.7068], ["O", "4a", 0.3365, 0.1438, 0.3112]], "relaxed_in": "r²SCAN", "starting_structure": "a measured one from the Crystallography Open Database"}, "values": {"static_permittivity": 7.38, "electronic_permittivity": 2.86, "ionic_permittivity": 4.52, "refractive_index": 1.69, "principal_refractive_indices": [1.687, 1.691, 1.691], "birefringence": 0.004, "reflectance_below_the_gap": 0.066, "electronic_polarisability_Å3_per_formula_unit": 9.74, "static_permittivity_tensor": [[7.48, 0, -0.2], [0, 7.45, 0], [-0.2, 0, 7.2]], "electronic_permittivity_tensor": [[2.85, 0, 0], [0, 2.86, 0], [0, 0, 2.86]], "born_charges_e": [{"site": "Ca", "mean": 2.39, "tensor": [[2.3, 0.01, 0.05], [0, 2.37, 0.13], [0.03, 0.06, 2.5]]}, {"site": "Zn", "mean": 2.03, "tensor": [[1.97, 0.11, 0.1], [0.17, 2.05, 0.11], [0.07, 0, 2.07]]}, {"site": "H1", "mean": 0.63, "tensor": [[0.4, 0.19, -0.17], [0.16, 0.69, -0.43], [-0.11, -0.38, 0.81]]}, {"site": "H2", "mean": 0.72, "tensor": [[1.03, -0.49, 0.23], [-0.58, 0.77, -0.16], [0.23, -0.15, 0.38]]}, {"site": "Si", "mean": 3.02, "tensor": [[3.13, -0.17, -0.26], [0.02, 2.93, -0.09], [-0.22, 0.02, 3.01]]}, {"site": "O1", "mean": -1.91, "tensor": [[-1.85, -0.08, 0.15], [-0.17, -2.35, 0.12], [0.13, 0.09, -1.52]]}, {"site": "O2", "mean": -1.83, "tensor": [[-1.33, -0.13, -0.04], [-0.18, -1.66, 0.24], [-0.01, 0.23, -2.5]]}, {"site": "O3", "mean": -1.35, "tensor": [[-1.44, 0.1, -0.01], [0.21, -1.37, 0.24], [-0.04, 0.19, -1.23]]}, {"site": "O4", "mean": -1.85, "tensor": [[-1.84, 0.48, 0.14], [0.36, -1.73, -0.41], [0.11, -0.45, -1.99]]}, {"site": "O5", "mean": -1.86, "tensor": [[-2.37, 0.14, -0.19], [0.15, -1.7, 0.03], [-0.2, 0.03, -1.52]]}], "infrared_active_frequencies_cm-1": [96, 113, 130, 132, 145, 157, 174, 175, 202, 209, 213, 221, 226, 230, 238, 244, 254, 257, 269, 282, 292, 315, 325, 344, 351, 356, 387, 393, 405, 469, 477, 503, 518, 528, 554, 566, 579, 792, 798, 824, 837, 847, 854, 867, 870, 904, 921, 948, 964, 973, 1010, 1662, 1703, 2987, 2992, 3299, 3307], "permittivity_that_each_adds": [0.05, 0.17, 0.02, 0.08, 0.12, 0.07, 0.26, 0.13, 0.42, 0.19, 0.0, 0.02, 0.09, 0.08, 0.04, 0.35, 0.1, 0.07, 0.17, 0.6, 0.05, 0.0, 0.16, 0.16, 0.01, 0.01, 0.02, 0.02, 0.0, 0.01, 0.0, 0.08, 0.0, 0.17, 0.04, 0.11, 0.0, 0.02, 0.02, 0.06, 0.05, 0.05, 0.01, 0.02, 0.07, 0.11, 0.02, 0.06, 0.03, 0.02, 0.02, 0.01, 0.0, 0.03, 0.01, 0.01, 0.01], "other_optical_frequencies_cm-1": [], "highest_polar_longitudinal_frequency_cm-1": 3328}, "measured": ["Measured: refractive index 1.667 (clinohedrite, at 589 nm, single value for biaxial crystal).", "Measured: size of the birefringence 0.007 (clinohedrite, single crystal, at 589 nm)."], "ground_state": {"method": "r²SCAN", "program": "dft", "energy_above_hull_meV_per_atom": 0, "magnetic_order": "none"}, "notes_on_the_results": {"notes": ["Of the 4.52 that the ions add to the mean permittivity, 0.60 comes from the vibration at 282 cm⁻¹ (kinetic energy 45% O, 35% Ca and 13% Zn) and 0.42 from that at 202 cm⁻¹ (47% Ca, 34% O and 14% Zn). The lowest vibration that adds 0.1 or more is at 113 cm⁻¹ (50% O, 32% Zn and 15% Ca), and adds 0.17. The polar vibrations' mean frequency, weighted by what each adds and taken over inverse squares, is 230 cm⁻¹. That leaves out those under 113 cm⁻¹, which together add only 0.05.", "The lowest optical vibration's kinetic energy is 68% Zn and 26% O, and the highest one's 94% H."], "on_the_method": {"known_error": "In our tests against measurements, in r²SCAN, electronic permittivities of main-group and closed-shell compounds were typically 4% too high (65 crystals), and static ones under 20 were 4% off (85, mostly measured at room temperature), but no tested crystal was molecular or hydrogen-bonded."}}, "run_times": {"this_property": ["r²SCAN DFPT Γ-point phonons, permittivity and Born charges with their ground state (20 atoms, 48 k-points, further k-points of its own for the field's response): 39 s on 16 vCPUs (AMD EPYC)."]}}